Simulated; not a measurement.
{"formula": "SrPdGe2Si", "space_group": "I4mm", "property": "optical response and colour of a metal", "method": {"name": "r²SCAN", "program": "dft", "known_error": "In our tests on 21 metals, its reflectance near 633 nm missed the measured one by 4 percentage points in the median, but by 19 to 28 in copper, TiN and AuAl₂, and in an earlier test by 38 in VN."}, "notes": ["The spectrum is that of independent particles, without local fields or spin–orbit coupling. The free electrons' damping isn't calculated, but taken as 0.1 eV. The transitions between bands are smeared by 0.1 eV, and their lifetimes, which would smooth peaks and dips, are left out.", "A reflectance is a flat surface's at normal incidence, and the colour is that of its mirror reflection in daylight. They and ε are means over polarisations. The film is free-standing and has that mean ε, and the sunlight is AM1.5G. The sphere is far smaller than the wavelength, and a value for a range is a mean over photon energy. The dip is the lowest clear local minimum from 390 to 750 nm, and its place is only rough.", "The lowest plasmon is taken as the first energy at which ε₁ rises through zero with an ε₂ under 2, or under 5 if that zero is sharp. The strongest peak of energy loss can lie far higher. Over 8 eV ε₁ often grazes zero, so the plasmon can be many eV wide, and another zero could have counted. Its energy hasn't been tested against measurement."], "structure": {"cell": {"a": 4.436, "c": 10.106}, "sites": [["Sr", "2a", 0, 0, 0], ["Pd", "2a", 0, 0, 0.3657], ["Ge", "4b", 0, 0.5, 0.245], ["Si", "2a", 0, 0, 0.6043]], "relaxed_in": "r²SCAN", "starting_structure": "a calculated one from the Open Quantum Materials Database"}, "values": {"unscreened_plasma_energy_of_free_electrons_eV": 5.45, "least_unscreened_plasma_energy_over_polarisations_eV": 4.41, "polarisation_of_plasmon_and_onset": "across c", "lowest_plasmon_eV": 14.21, "interband_onset_eV": null, "reflectance_percent": {"450 nm": 48, "550 nm": 47, "633 nm": 49, "650 nm": 50}, "permittivity_at_633_nm": {"ε1": -2.2, "ε2": 13}, "dip_in_reflectance": {"wavelength_nm": 500, "reflectance_percent": 43}, "interband_ε2": {"0.5 eV": 59, "0.75 eV": 40, "1 eV": 29, "1.25 eV": 22, "1.5 eV": 16, "2 eV": 12, "3 eV": 19, "5 eV": 7.0}, "plasmonic_quality_−ε1/ε2_at_633_nm": 0.18, "colour_CIELAB": {"L*": 74, "a*": 5, "b*": 0, "C*": 5}, "sunlight_absorbed_by_an_opaque_piece_percent": 40, "daylight_through_a_10_nm_film_percent": 36, "width_of_hyperbolic_range_eV": 0.0, "absorption_of_a_small_sphere_in_water_um2_per_um3": {"400 to 700 nm": 15, "700 to 1350 nm": 6.4}, "mean_interband_ε2_from_800_to_2500_nm": 31}, "ground_state": {"method": "r²SCAN", "program": "dft", "energy_above_hull_meV_per_atom": 13, "magnetic_order": "none"}, "notes_on_the_results": {"notes": ["The free electrons' plasma energy is 5.45 eV (5.9 across c and 4.4 along c). The plasmon is given for light polarised across c, where the crystal conducts best. That polarisation's ε₁ first rises through zero at 2.45 eV, but with an ε₂ of 12 that is too damped to count as a plasmon. The lowest zero that is sharp, or has little loss, is the plasmon at 14.21 eV.", "Up to 8 eV, the mean ε₂ of the transitions between bands has a local peak of 19 at 3.0 eV. For light polarised across c, the ε₂ of the transitions between bands is already over 1 at 0.3 eV, the lowest energy that is looked at, so no onset is given. A clear window, in which it stays under 1 just above the plasmon, is looked for only where the plasmon lies under 5 eV.", "At 633 nm, by axis, ε is −6.2 + 15i across c and 5.7 + 7.5i along c. Depending on the polarisation, it reflects 59% across c and 31% along c, a contrast of 28 points.", "Between 0.5 and 5 eV, a small sphere of it in water absorbs with its most prominent peak at 2.36 eV, where its cross-section for each volume is 17 μm² per μm³ and ε is −1.6 + 12i for the polarisation that absorbs most. By 5 eV that cross-section has risen further, to 81. The sphere's plasmon needs ε₁ near −3.5 and a small ε₂.", "From 2.88 eV to 3.80 eV, ε₁ is negative for one polarisation and positive for another, and that is the widest of several such stretches. But to count as hyperbolic it has to be larger in size than ε₂ in both, and no such range is 0.05 eV wide. Within that stretch it comes nearest at 3.11 eV, where ε is −5.1 + 19i across c and 4.9 + 18i along c."]}, "run_times": {"this_property": ["r²SCAN single point with independent-particle optics (5 atoms, 600 k-points, 71 bands, k·p interpolation between the k-points): 57 s on 4 vCPUs (AMD EPYC)."]}}